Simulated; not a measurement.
{"formula": "Li4MnSn2Se7", "space_group": "Cc", "property": "Bader charges", "method": {"name": "r²SCAN+rVV10, with Bader's analysis of the density", "program": "our DFT code", "known_error": "In our tests on over 100 crystals, our DFT code's and VASP's mean charges of an element differed by 0.01 e in the median, and by about 0.3 e at most, in perchlorates, where our DFT code's match a calculation with all the electrons."}, "notes": ["Sites are numbered by element in the order of the structure's list, and are given only where an element's atoms differ by 0.05 e or more.", "A Bader charge is not an oxidation state: in a salt it's usually smaller, and in an alloy it also counts how the atoms share the space.", "Our own script averages the atoms' charges, and gives any maximum of the density on a bond between two like atoms of a non-metal or metalloid to those atoms.", "The values leave out spin–orbit coupling.", "The remaining notes are on the crystal's structure and ground state.", "Without a U, the gap in r²SCAN+rVV10 of a compound with moments on an open d shell can be several times too narrow.", "r²SCAN+rVV10 can choose the wrong magnetic order, or give one to a crystal that really has none."], "structure": {"cell": {"a": 18.19, "b": 7.215, "c": 10.738, "beta": 93.21}, "sites": [["Li", "4a", 0, 0.1576, 0], ["Li", "4a", 0.0726, 0.3174, 0.3634], ["Li", "4a", 0.2132, 0.3273, 0.0775], ["Li", "4a", 0.3567, 0.3279, 0.7816], ["Mn", "4a", 0.2854, 0.1496, 0.4251], ["Sn", "4a", 0.1443, 0.1543, 0.7041], ["Sn", "4a", 0.4276, 0.1701, 0.1361], ["Se", "4a", 0.0384, 0.3391, 0.8015], ["Se", "4a", 0.1043, 0.1705, 0.1627], ["Se", "4a", 0.1825, 0.3374, 0.5169], ["Se", "4a", 0.2469, 0.1794, 0.8741], ["Se", "4a", 0.3225, 0.3326, 0.2362], ["Se", "4a", 0.3934, 0.1622, 0.5852], ["Se", "4a", 0.4621, 0.3345, 0.9446]], "relaxed_in": "r²SCAN+rVV10", "starting_structure": "a calculated one from the Materials Project"}, "values": {"mean_charges_e": {"Li": 0.88, "Mn": 1.14, "Sn": 1.32, "Se": -1.04}, "charges_of_unlike_sites_e": {"Se1": -0.9, "Se2": -1.09, "Se3": -1.04, "Se4": -1.06, "Se5": -1.05, "Se6": -1.05, "Se7": -1.11}, "mean_basin_volumes_Å3": {"Li": 3.8, "Mn": 15.5, "Sn": 21.1, "Se": 39.9}}, "ground_state": {"method": "r²SCAN+rVV10", "program": "our DFT code", "energy_above_hull_meV_per_atom": 0, "magnetic_order": "antiferromagnetic"}, "run_times": {"this_property": ["Our DFT code, r²SCAN+rVV10 single point with Bader charges (28 atoms, 60 k-points, spin-polarised): 2.8 min on 16 vCPUs (AMD EPYC)."]}}